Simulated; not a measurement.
{"formula": "ZrCrSi", "space_group": "Pnma", "property": "Bader charges", "method": {"name": "r²SCAN, with Bader's analysis of the density", "program": "our DFT code", "known_error": "In our tests on over 100 crystals, our DFT code's and VASP's mean charges of an element differed by 0.01 e in the median, and by about 0.3 e at most, in perchlorates, where our DFT code's match a calculation with all the electrons."}, "notes": ["A Bader charge is not an oxidation state: in a salt it's usually smaller, and in an alloy it also counts how the atoms share the space.", "Our own script averages the atoms' charges, and gives any maximum of the density on a bond between two like atoms of a non-metal or metalloid to those atoms.", "Electrons between the atoms, as in an electride, count as an atom's unless the density has a maximum there.", "The remaining notes are on the crystal's structure and ground state.", "A real form can lie above another if it is made at high pressure or temperature. DFT can also misrank two forms, as r²SCAN puts rutile above anatase, and hcp Co above bcc.", "r²SCAN puts the magnetic metals Cr, Fe and Co too low in energy beside many of their compounds, so one that has been made can seem unstable, most of all where that element is among its competing phases.", "r²SCAN can give a metal moments that are too large, or that the real one lacks, and can choose the wrong order.", "r²SCAN's large moments on Cr made several metals' volumes over 5% too large in our tests."], "caution": "The crystal's structure or ground state is in some doubt; see the notes after the results.", "values": {"mean_charges_e": {"Zr": 1.39, "Cr": 0.28, "Si": -1.67}, "mean_basin_volumes_Å3": {"Zr": 14.7, "Cr": 13.7, "Si": 20.9}}, "structure": {"cell": {"a": 6.721, "b": 3.7, "c": 7.93}, "sites": [["Zr", "4c", 0.0324, 0.25, 0.1709], ["Cr", "4c", 0.1309, 0.25, 0.5586], ["Si", "4c", 0.2632, 0.25, 0.8643]], "relaxed_in": "r²SCAN", "starting_structure": "a calculated one from the Materials Project"}, "ground_state": {"method": "r²SCAN", "program": "our DFT code", "energy_above_hull_meV_per_atom": 25, "magnetic_order": "antiferromagnetic"}, "notes_on_the_results": {"notes": ["The remaining notes are on the crystal's structure and ground state.", "The crystal lies 25 meV per atom above another structure of this formula, one built by analogy with a form of ZrVSi, in space group P4/nmm."]}, "run_times": {"this_property": ["Our DFT code, r²SCAN single point with Bader charges (12 atoms, 480 k-points, spin-polarised): 36 s on 16 vCPUs (AMD EPYC)."]}}